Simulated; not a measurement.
{"formula": "Ca2TaVO6", "space_group": "P-1", "property": "magnetocrystalline anisotropy and orbital moments", "method": {"name": "r²SCAN with spin–orbit coupling, in the projected form, by second variation", "program": "dft", "known_error": "Our tests hardly cover such a crystal, and so don't give its error. r²SCAN has no unique form for spins that can tilt. On 60 random magnets with small cells, in the DFT code but with older PAW data and coarser k-meshes, the spin–orbit part in its multicollinear form, which we trust less, differed from the projected form's by a median of 21%, and had the other sign for 6. In the projected form, second variation came within 10% of self-consistent runs for 56 of the 58 of those that had both."}, "notes": ["Spin–orbit coupling is added to the collinear state by second variation. In r²SCAN the spin moments within atomic spheres are V ±1.45 μB. This calculation leaves out the U, so its moments and gap differ from the ground state's. Without spin–orbit coupling, and on a rough k-mesh, the gap is about 0.4 eV.", "With so heavy an element, second variation can be a third off a self-consistent result.", "An element's sites are numbered as they come in the structure.", "The remaining notes are on the crystal's structure and ground state.", "In our tests on oxides, the gap in r²SCAN with a U missed measured ones by 0.5 eV on average, and was about as often too wide as too narrow.", "r²SCAN+U can choose the wrong magnetic order, or give one to a crystal that really has none.", "With a U, an order of the d orbitals can distort a crystal far more than it really does."], "caution": "Some of these results are doubtful; see the notes after them.", "structure": {"cell": {"a": 5.449, "b": 5.453, "c": 5.509, "alpha": 119.53, "beta": 119.31, "gamma": 90.35}, "sites": [["Ca", "2i", 0.2519, 0.7328, 0.4854], ["Ta", "1a", 0, 0, 0], ["V", "1e", 0.5, 0.5, 0], ["O", "2i", 0.1958, 0.6954, 0.0007], ["O", "2i", 0.2561, 0.1543, 0.9116], ["O", "2i", 0.2954, 0.2928, 0.4897]], "relaxed_in": "r²SCAN+U (U = 1 eV on V)", "starting_structure": "a calculated one from the Alexandria database"}, "values": {"anisotropy_constant_MJ_per_m3": 0.016, "anisotropy_energy_meV_per_magnetic_atom": 0.012, "easy_axis": "[1 −0.85 −0.13]", "hard_axis": "[0.58 0.53 1]", "direction_is_clear_of_the_known_error": false, "orbital_moments_μB": {"spins along [1 −0.85 −0.13]": {"V": -0.053}, "spins along [0.71 1 −0.19]": {"V": -0.049}}}, "ground_state": {"method": "r²SCAN+U", "program": "dft", "energy_above_hull_meV_per_atom": 17, "magnetic_order": "antiferromagnetic"}, "notes_on_the_results": {"notes": ["In the calculated order, spins are parallel out to 5.45 Å, and opposed in all of the V–V pairs at 5.51 Å and in all at 5.54 Å. The real crystal's pattern can be another.", "These values may be far off, even in sign, since it is an insulator whose V has 2 of one spin's d orbitals, and none of the other's, over 80% full.", "The easiest direction comes out as [1 −0.85 −0.13]. Spins along [0.71 1 −0.19] cost 0.0117 meV per magnetic atom more, and along [0.58 0.53 1], the hardest, 0.2689. The barrier between the first two is K = 0.0159 MJ/m³. K is less than semilocal functionals usually miss by in an insulator, so which direction is easier isn't settled.", "In meV per magnetic atom, the energy along [0.71 1 −0.19] less that along [1 −0.85 −0.13] is made of +0.0117 from spin–orbit coupling in second variation and −0.0001 from the dipolar fields between the atoms (without a sample's shape). Half the change in each element's spin–orbit energy is Ca +0.0001, Ta +0.0069, V +0.0052, O −0.0006. That splits what two elements cause together equally between them, and would add up to the first part if second order were exact.", "Orbital moments are means over a site's atoms, projected on orthogonalised (Löwdin) atomic orbitals, in second variation, and positive where parallel to the atom's spin.", "The dipolar part is summed over the spin density of the run without spin–orbit coupling. It leaves out each atom's field on itself, taking an atom to be all the points that lie nearest to it. With touching spheres as the atoms, it would be −0.0006 meV per magnetic atom, in place of −0.0001.", "In its projected form, r²SCAN sees the spin density only along the direction that is being tested, so a tilt of the spins away from that direction has no exchange field.", "The finest k-mesh has 512 points, with a smearing of 0.05 eV. The directions are compared by their free energies at that smearing. The PAW data and the cutoff, of 594 eV, are the defaults of the DFT code.", "The anisotropy is for 0 K, and includes the dipolar energy. We haven't tested the orbital moments against measurements. The anisotropy belongs to the distorted crystal, and can be quite different in space group C2/m, with which the relaxation began.", "The remaining notes are on the crystal's structure and ground state.", "The crystal's relaxation began in space group C2/m with 10 atoms in the primitive cell, and didn't keep that symmetry.", "The crystal lies 17 meV per atom above another structure of this formula, one from Alexandria in space group P2_1/c."]}, "run_times": {"this_property": ["r²SCAN single point (20 atoms, 64 k-points, spin-polarised): 70 s on 4 vCPUs (Intel Xeon).", "NumPy and SciPy, dipolar sum over the spin density: 12 s on 4 vCPUs (Intel Xeon).", "r²SCAN single point with force-theorem magnetic anisotropy, continued from the converged state, 2 runs (20 atoms, 64 k-points, spin-polarised): 3.4 min and 15 min (512-point k-mesh for the non-self-consistent bands) on 4 vCPUs (Intel Xeon).", "Together these used 78 vCPU-minutes."]}}